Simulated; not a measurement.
{"formula": "Ba3SbBO3", "space_group": "P6_3/mmc", "property": "Seebeck coefficient against doping and temperature", "of": {"carriers": "holes"}, "method": {"name": "Boltzmann equation at a constant relaxation time, on r²SCAN's bands with spin–orbit coupling and without rVV10", "program": "The DFT code and BoltzTraP2 26.3.1", "known_error": "In our only tests with gaps over 1 eV in r²SCAN, on three oxides and TiCoSb, whose gaps reach 2.2 eV, it fell short of all 14 measured coefficients, typically by a third. Our checks add no k-points between the lines that a note describes, so a value can occasionally be off by several times what they show, above all where many bands cross near an edge, as in a supercell."}, "notes": ["Each mass is that of one parabolic band with as many holes and the same conductivity or Seebeck coefficient.", "The values without an axis are for grains of all orientations side by side.", "While one sign of carrier conducts, the coefficient depends on how the relaxation time changes with energy, and not on its length. The second set of values has scattering in proportion to the density of states, which in doped crystals missed measurements by more, nearly always falling short, and sometimes had the wrong sign.", "The highest power factor is sought among the dopings of 10¹⁷ to 10²¹ per cm³ that give the coefficient the carriers' own sign, and leave the Fermi level within 0.5 eV of the gap.", "Doping only moves the Fermi level in the static crystal's bands, which is crude at 10²¹ per cm³. Phonon drag and polarons are left out, and whether the crystal can be so doped or so heated isn't calculated.", "The remaining notes are on the crystal's structure and ground state.", "The gap in r²SCAN+rVV10 is typically 20 to 30% too narrow, by our tests."], "values": {"net_doping_per_cm3": [1e+18, 1e+19, 1e+20, 1e+21], "seebeck_coefficient_microvolt_per_K": {"300 K": [647, 448, 250, 56], "600 K": [695, 496, 297, 97], "900 K": [728, 530, 331, 134]}, "seebeck_coefficient_with_scattering_by_density_of_states_microvolt_per_K": {"300 K": [639, 441, 244, 46], "600 K": [682, 484, 284, 76], "900 K": [709, 510, 311, 107]}, "seebeck_coefficient_by_axis_microvolt_per_K": {"a": {"300 K": [643, 445, 248, 65], "600 K": [712, 513, 316, 132], "900 K": [759, 561, 363, 174]}, "c": {"300 K": [647, 449, 250, 54], "600 K": [692, 494, 295, 92], "900 K": [723, 525, 326, 127]}}, "conductivity_over_relaxation_time_1e18_per_ohm_m_s": {"300 K": [0.032, 0.32, 3.2, 26], "600 K": [0.026, 0.26, 2.5, 20], "900 K": [0.019, 0.19, 1.9, 15]}, "conductivity_over_relaxation_time_by_axis_1e18_per_ohm_m_s": {"a": {"300 K": [0.0055, 0.055, 0.54, 4.5], "600 K": [0.0047, 0.046, 0.46, 4.0], "900 K": [0.0039, 0.039, 0.38, 3.4]}, "c": {"300 K": [0.085, 0.85, 8.4, 70], "600 K": [0.068, 0.68, 6.7, 53], "900 K": [0.05, 0.5, 4.9, 39]}}, "undoped_seebeck_coefficient_microvolt_per_K": {"900 K": null}, "undoped_seebeck_coefficient_with_scattering_by_density_of_states_microvolt_per_K": {"900 K": null}, "undoped_seebeck_coefficient_by_axis_microvolt_per_K": {"a": {"900 K": -675}, "c": {"900 K": null}}, "undoped_conductivity_over_relaxation_time_1e18_per_ohm_m_s": {"900 K": 0.00016}, "undoped_conductivity_over_relaxation_time_by_axis_1e18_per_ohm_m_s": {"a": {"900 K": 7.2e-05}, "c": {"900 K": 0.00033}}, "undoped_carriers_of_each_sign_per_cm3": {"900 K": 4400000000000000.0}, "fermi_level_below_the_valence_band_top_eV": {"300 K": [-0.14, -0.08, -0.01, 0.1], "600 K": [-0.32, -0.2, -0.08, 0.08], "900 K": [-0.53, -0.35, -0.17, 0.04]}, "conductivity_mass_in_electron_masses": {"300 K": [0.88, 0.88, 0.89, 1.1], "600 K": [1.1, 1.1, 1.1, 1.4], "900 K": [1.5, 1.5, 1.5, 1.8]}, "seebeck_mass_in_electron_masses": {"300 K": [3.3, 3.3, 3.1, 1.9], "600 K": [2.4, 2.4, 2.3, 1.7], "900 K": [2.1, 2.0, 2.0, 1.7]}, "highest_power_factor_over_relaxation_time_1e10_W_per_m_K2_s": {"300 K": 22, "600 K": 30, "900 K": 32}, "doping_at_that_power_factor_per_cm3": {"300 K": 2e+20, "600 K": 3e+20, "900 K": 5e+20}, "seebeck_coefficient_at_that_power_factor_microvolt_per_K": {"300 K": 180, "600 K": 190, "900 K": 192}, "gap_of_these_bands_eV": 1.87}, "structure": {"cell": {"a": 5.571, "c": 14.535}, "sites": [["Ba", "2b", 0, 0, 0.25], ["Ba", "4f", "1/3", "2/3", 0.6094], ["Sb", "2a", 0, 0, 0], ["B", "2c", "1/3", "2/3", 0.25], ["O", "6h", 0.4774, 0.9548, 0.25]], "relaxed_in": "r²SCAN+rVV10", "starting_structure": "a calculated one, made by putting other elements into a structure from the Materials Project or the Crystallography Open Database and relaxing it with the learned potential PET-OMat"}, "ground_state": {"method": "r²SCAN+rVV10", "program": "dft", "energy_above_hull_meV_per_atom": 0, "magnetic_order": "none"}, "notes_on_the_results": {"notes": ["The bands have a gap of 1.87 eV, against a gap of 1.92 eV without spin–orbit coupling.", "The sums count the calculated bands' states within 1.2 eV of the band edges, with BoltzTraP2's limit on the Fermi function's argument (fd._FD_XMAX) set to 60. For the second set, our script finds the mean squared velocity at each energy in bins of 0.005 meV, on up to eight randomly shifted k-meshes.", "BoltzTraP2 interpolated the bands from 364 k-points that symmetry leaves distinct, and misses further points near the edges by about 1 meV. The crystal's lattice planes lie up to 14.5 Å apart, so each k-point near a band edge was put on a line of 12 across the zone, at right angles to those planes. As a check, the sums were repeated with lines of half as many, and with a Fourier series that is smoother from one line to the next, each time with other random shifts. That changes the given tables of Seebeck coefficients and conductivities by 2% or less, with a coefficient's size taken as at least 86 μV/K and at most 500. Any that it changes by over 5%, or doesn't give, is null, as is an axis's coefficient wherever its conductivity is. So is any mass or power factor that rests on one, or itself changes by over 10%, or whose best doping isn't settled.", "The undoped values hang on the gap, and the coefficient above all on the assumption that electrons and holes have the same relaxation time. At 900 K they hold only for a perfect crystal, since a real one's defects can outnumber so few carriers. At 300 and 600 K so few carriers cross the gap that they aren't given."]}, "run_times": {"this_property": ["r²SCAN single point, 2 runs (16 atoms): 13 s (32 k-points) and 16 s (147 k-points) on 4 vCPUs (Intel Xeon).", "r²SCAN single point with band energies, 2 runs (16 atoms, 32 k-points): 15 s (bands at 39 k-points) and 22 s (bands at 17 k-points) on 4 vCPUs.", "r²SCAN+SOC single point with band energies, 3 runs (16 atoms, 32 k-points): from 14 s (bands at 16 k-points) to 24 s (bands at 72 k-points) on 16 vCPUs, summing to 61 s.", "r²SCAN+SOC single point with band energies (16 atoms, 32 k-points, bands at 248 k-points): 1.7 min on 16 vCPUs (Intel Xeon).", "BoltzTraP2, band interpolation and Boltzmann transport, 3 runs (16 atoms, 11 bands): from 8 s (364 irreducible k-points) to 9 s (322 irreducible k-points) on 4 vCPUs (AMD EPYC), summing to 26 s.", "Together these used 50 vCPU-minutes."]}}